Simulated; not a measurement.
{"formula": "HgIn2Se4", "space_group": "I-4", "property": "relaxed structure and ground state", "method": {"name": "revPBE", "program": "dft", "in_general": "The crystal is relaxed with density functional theory in a plane-wave PAW code, using revPBE, a GGA functional, with spin. DFT starts from a learned potential's guess (PET-MAD or PET-OMat) where that lies near the starting structure, and from the starting structure too where the guess goes far. A few collinear magnetic orders are tried wherever a moment survives, and the relaxation keeps the starting symmetry unless such an order lowers it. All this is at 0 K, for perfectly ordered crystals, without zero-point energy, spin–orbit coupling, a Hubbard U or long-range dispersion forces."}, "structure": {"cell": {"a": 6.121, "c": 11.958}, "sites": [["Hg", "2a", 0, 0, 0], ["In", "2b", 0, 0, 0.5], ["In", "2c", 0, 0.5, 0.25], ["Se", "8g", 0.2312, 0.2564, 0.6349]], "relaxed_in": "revPBE", "starting_structure": "a measured one from the Crystallography Open Database", "before_relaxation": {"space_group": "I-4", "cell": {"a": 5.764, "c": 11.8}, "sites": [["Hg", "2a", 0, 0, 0], ["In", "2b", 0, 0, 0.5], ["In", "2c", 0, 0.5, 0.25], ["Se", "8g", 0.23, 0.27, 0.637]]}}, "values": {"volume_Å3_per_atom": 32.01, "density_g_per_cm3": 5.53, "formation_energy_eV_per_atom": -0.419, "band_gap_eV": 0.74, "least_direct_gap_eV": 0.74, "magnetic_order": "none"}, "measured": ["Measured at an unlisted temperature: a = 5.764 Å and c = 11.800 Å (Hahn et al., Zeitschrift für anorganische und allgemeine Chemie 279, 241, 1955; COD 1537377). The relaxed volume is 14.3% larger. In the measured cell, the relaxed fractional coordinates put every atom within 0.09 Å of its measured place."], "notes_on_the_results": {"notes": ["Relaxed HgIn₂Se₄: space group I-4, 7 atoms in the primitive cell, 32.01 Å³ per atom, 5.53 g/cm³", "Neighbours: Hg has 4 Se at 2.74 Å [HgSe₄ tetrahedron]. In1 has 4 Se at 2.66 Å [InSe₄ tetrahedron, angles 105 to 112°]. In2 has 4 Se at 2.66 Å [InSe₄ tetrahedron, angles 106 to 118°]. Se has 2 In at 2.66 Å and 1 Hg at 2.74 Å.", "Formation energy: −0.419 eV per atom, from fcc Hg (space group Fm-3m; revPBE puts this form 1 meV per atom lower than α-Hg), tetragonal In (space group I4/mmm) and trigonal Se (space group P3_121).", "Magnetism: no moments survive from a start with parallel spins.", "Band gap (revPBE): 0.74 eV, direct, at Γ."]}, "run_times": {"this_calculation": ["revPBE single point, 3 runs (7 atoms): from 11 s (4×4×4 k-mesh, spin-polarised) to 14 s (200 k-points) on 4 vCPUs (Intel Xeon), summing to 36 s.", "revPBE relaxation (7 atoms, 5×5×5 k-mesh, 6 steps): 18 s on 4 vCPUs (Intel Xeon).", "revPBE single point with band energies, 2 runs (7 atoms, 5×5×5 k-mesh): 7 s (bands at 3 k-points) and 21 s (bands at 97 k-points) on 4 vCPUs (Intel Xeon).", "Together these used 5.5 vCPU-minutes."]}}